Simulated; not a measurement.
{"formula": "Mg2CrO2(BO3)", "space_group": "Pbam", "property": "effective masses", "method": {"name": "r²SCAN+U without spin–orbit coupling or phonons, as the bare bands' conductivity masses, averaged over each edge's carriers at 300 K", "program": "The DFT code and BoltzTraP2 26.3.1"}, "notes": ["A carrier's mass is the harmonic mean over directions.", "The distance to the next band is the least at one k-point, among the states within 0.1 eV of the edge.", "The moments are held in their order, which a real crystal may have lost at 300 K. Another order, even of nearly the same energy, can halve or double a heavy mass.", "Values are capped at 50 mₑ. A heavier mass is only rough, and the interpolation's noise can make it far too light.", "These masses can depend strongly on the U, and with the same U two codes differed by a quarter in one of our tests. Real carriers in such a crystal may hop as small polarons, which are left out.", "The remaining notes are on the crystal's structure and ground state.", "In our tests on oxides, the gap in r²SCAN with a U missed measured ones by 0.5 eV on average, and was about as often too wide as too narrow.", "r²SCAN+U can choose the wrong magnetic order, or give one to a crystal that really has none."], "caution": "Some of these results are doubtful; see the notes after them.", "structure": {"cell": {"a": 9.244, "b": 12.16, "c": 2.989}, "sites": [["Mg", "2a", 0, 0, 0], ["Mg", "2d", 0, 0.5, 0.5], ["Mg", "4g", -0.0001, 0.2809, 0], ["Cr", "4h", 0.2407, 0.887, 0.5], ["B", "4h", 0.2299, 0.1401, 0.5], ["O", "4g", 0.1086, 0.8573, 0], ["O", "4g", 0.1194, 0.4237, 0], ["O", "4h", 0.1224, 0.6418, 0.5], ["O", "4h", 0.1517, 0.0423, 0.5], ["O", "4h", 0.1537, 0.2383, 0.5]], "relaxed_in": "r²SCAN+U (U = 1 eV on Cr)", "starting_structure": "a guess, made by putting other elements into another crystal's structure, and relaxing or resizing it with learned potentials"}, "values": {"electron_mass_mₑ": 3.6, "electron_masses_by_direction_mₑ": {"along c": 1.7, "along b": 4.3, "along a": "over 50"}, "electron_density_of_states_mass_mₑ": 5.1, "effective_density_of_conduction_states_at_300_K_per_cm3": 2.9e+20, "distance_to_the_next_conduction_band_of_its_spin_eV": 0.0, "hole_mass_mₑ": 5.3, "hole_masses_by_direction_mₑ": {"along c": 1.8, "along a": "over 50", "along b": "over 50"}, "hole_density_of_states_mass_mₑ": 15, "effective_density_of_valence_states_at_300_K_per_cm3": 1.5e+21, "distance_to_the_next_valence_band_of_its_spin_eV": 0.0}, "ground_state": {"method": "r²SCAN+U", "program": "dft", "energy_above_hull_meV_per_atom": 0, "magnetic_order": "antiferromagnetic"}, "notes_on_the_results": {"notes": ["Electrons: 1.68 mₑ along c, 4.31 along b and 76 along a, with a harmonic mean of 3.57. Their density-of-states mass, with all bands and valleys, is 5.06 mₑ. At the edge's own wavevector, the next band of its spin lies 0.03 eV higher. Among the states within 0.1 eV of the edge, that vertical distance falls to zero.", "Holes: 1.82 mₑ along c, 130 along a and 220 along b, with a harmonic mean of 5.34. Their density-of-states mass, with all bands and valleys, is 15.3 mₑ. Two bands of one spin meet at the edge.", "The magnetic cell is twice as large as the crystal's primitive cell. That folds the bands, so the next band can be the same one, brought from another wavevector."], "on_the_method": {"known_error": "We have no test on magnets or on bands as narrow as its electrons' and holes', whose masses depend strongly on the functional and the U, and whose real carriers often hop as small polarons."}}, "run_times": {"this_property": ["r²SCAN+U single point with band energies, 8 runs (72 atoms, 60 k-points, spin-polarised): from 37 s (bands at 2 k-points) to 4.8 min (bands at 157 k-points) on 16 vCPUs (AMD EPYC), summing to 25 min.", "BoltzTraP2, band interpolation and Boltzmann transport (72 atoms, 32 bands, 321 irreducible k-points): 12 s on 4 vCPUs (AMD EPYC).", "Together these used 6.7 vCPU-hours."]}}